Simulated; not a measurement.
{"formula": "Si2HI", "space_group": "P2_1", "property": "refractive index and optical absorption", "method": {"name": "r²SCAN+rVV10 by independent particles, moved to HSE06's gap, without excitons, local fields, phonons or spin–orbit coupling", "program": "dft", "known_error": "In our tests on 54 crystals with direct gaps over 1.2 eV, it missed the refractive index measured below the gap by 3% on average, while Abbe numbers were about a quarter too high, and absorption near the edge was often only half the measured."}, "notes": ["Local fields would lower the index and the absorption most for light polarised perpendicular to its layers. In our tests on four layered semiconductors, that index less the one within the layers was 0.2 to 0.6 too high, so a large birefringence may be half the real one, and a small one many times too small or of the wrong sign. If p, d or f levels of I form a band edge, spin–orbit coupling mixes them, which can brighten a weak or forbidden transition, though not one that parity forbids, and can shrink the spread between polarisations.", "The onsets share the error of HSE06's gap. In our tests on 150 semiconductors to which it gave 1 to 4 eV, HSE06 missed the measured gap by 0.3 eV on average, and was up to about 1 eV too narrow in ionic ones.", "Coordinates of k are in the reciprocal axes of the conventional cell.", "The remaining notes are on the crystal's structure and ground state.", "The gap in r²SCAN+rVV10 is typically 20 to 30% too narrow, by our tests."], "caution": "Some of these results are doubtful; see the notes after them.", "structure": {"cell": {"a": 6.609, "b": 3.944, "c": 8.053, "beta": 105.67}, "sites": [["Si", "2a", 0.0946, 0, 0.0506], ["Si", "2a", 0.4013, 0.0002, 0.9581], ["H", "2a", 0.1537, 0.9997, 0.2429], ["I", "2a", 0.2964, 0.028, 0.6399]], "relaxed_in": "r²SCAN+rVV10", "starting_structure": "a calculated one from the Alexandria database"}, "values": {"refractive_index_at_long_wavelengths": 2.37, "electronic_permittivity": 5.63, "refractive_index_at_589_nm": 2.57, "refractive_index_at_589_nm_by_polarisation": {"at 6° from c": 2.48, "nearly perpendicular to the bc plane": 2.57, "along b": 2.65}, "birefringence_at_long_wavelengths": 0.051, "birefringence_at_589_nm": 0.171, "abbe_number": null, "onset_of_direct_absorption_at_1_per_μm_eV": 2.32, "onset_above_band_gap_eV": 0.48, "onset_of_direct_absorption_at_10_per_μm_eV": 3.48, "direct_absorption_at_589_nm_per_μm": 0.8, "efficiency_of_an_ideal_solar_cell_0.5_μm_thick_by_direct_absorption_percent": 16.3}, "ground_state": {"method": "r²SCAN+rVV10", "program": "dft", "energy_above_hull_meV_per_atom": 54, "magnetic_order": "none"}, "notes_on_the_results": {"notes": ["Every transition is moved up by 0.50 eV, which makes the least direct gap 1.84 eV, as in HSE06. That is also its band gap.", "The transition across r²SCAN+rVV10's least direct gap, at the zone-boundary point k = (0, 0, 0.5), is weak: its Kane energy 2|p|²/m is 0.21 eV, as a mean over polarisations. The first transition at that point whose mean Kane energy is 1 eV or more lies 0.90 eV higher.", "Direct absorption that is under 1 per μm, but can still matter in a thick piece, begins at the least direct gap of 1.84 eV.", "Some polarisation reaches 1 per μm at 1.91 eV, and at 3.47 eV all of them do, a spread of 1.57 eV. The first polarisation lies along b and the last nearly perpendicular to the ab plane, 90° apart.", "Up to 9 eV, the mean ε₂, smoothed by 0.1 eV, has peaks of 10 at 4.8 eV and 8.3 at 5.6 eV.", "Light of 589 nm lies above the direct gap, so the index there is the real part of a complex one, which we haven't tested and which can change fast with the wavelength. The mean index rises by 0.1135 from 656 to 486 nm, for an Abbe number of 13.8, which doesn't count, since the crystal absorbs at or near those wavelengths.", "Sunlight (AM1.5G) offers 18.5 mA/cm² above the band gap of 1.84 eV, of which a film 500 nm thick on a mirror, with no reflection at its front, absorbs 11.6. With only the radiative loss of a perfect absorber with that gap, a film's efficiency would be 16.3%.", "Spin–orbit coupling, which is left out, narrows the least direct gap by 0.05 eV, and may move the onsets by as much."]}, "run_times": {"this_property": ["HSE06 single point with band energies (8 atoms, 72 k-points, bands at 3 k-points): 18 s on 16 vCPUs (Intel Xeon).", "r²SCAN+rVV10 single point with independent-particle optics (8 atoms, 96 k-points, 48-point k-mesh for the optics, 64 bands, k·p interpolation between the k-points): 68 s on 4 vCPUs (Intel Xeon).", "r²SCAN+rVV10 single point with independent-particle optics (8 atoms, 96 k-points, 1 k-point for the optics, 13 empty bands): 34 s on 4 vCPUs (Intel Xeon).", "Together these used 12 vCPU-minutes."]}}